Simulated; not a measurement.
{"formula": "BaMg2AgZn", "space_group": "I4mm", "property": "electric field gradients and quadrupole couplings", "method": {"name": "r²SCAN", "program": "dft", "known_error": "In our tests on 74 crystals, 83 quadrupole couplings of various elements lay typically 10% from the measured ones, and within 25% four times in five, though small ones can be far off."}, "notes": ["The gradients are for atoms at rest. Vzz is the tensor's principal value of largest size. A coupling is the size of eQVzz/h, for the isotope's tabulated quadrupole moment Q (Stone, IAEA, INDC(NDS)-0833, 2021)."], "caution": "Some of these results are doubtful; see the notes after them.", "structure": {"cell": {"a": 4.58, "c": 12.534}, "sites": [["Ba", "2a", 0, 0, 0], ["Mg", "4b", 0, 0.5, 0.2478], ["Ag", "2a", 0, 0, 0.3871], ["Zn", "2a", 0, 0, 0.6105]], "relaxed_in": "r²SCAN", "starting_structure": "a calculated one from the Open Quantum Materials Database"}, "values": {"sites": {"Ba": {"Vzz_1e21_V_per_m2": 1.13, "asymmetry": 0.0, "isotope": "137Ba", "quadrupole_coupling_size_MHz": 6.46, "highest_NQR_line_MHz": 3.23}, "Mg": {"Vzz_1e21_V_per_m2": -0.14, "asymmetry": 0.57, "isotope": "25Mg", "quadrupole_coupling_size_MHz": 0.667, "highest_NQR_line_MHz": 0.189}, "Ag": {"Vzz_1e21_V_per_m2": -6.56, "asymmetry": 0.0}, "Zn": {"Vzz_1e21_V_per_m2": -2.22, "asymmetry": 0.0, "Vzz_axis": "along c (towards a neighbouring Ag)", "isotope": "67Zn", "quadrupole_coupling_size_MHz": 6.55, "highest_NQR_line_MHz": 1.97}}}, "ground_state": {"method": "r²SCAN", "program": "dft", "energy_above_hull_meV_per_atom": 27, "magnetic_order": "none"}, "notes_on_the_results": {"notes": ["At Ba, Mg and Ag, a coarser mesh of k-points may change the gradient by up to a quarter, or by 0.04 × 10²¹ V/m² where it is small."]}, "run_times": {"this_property": ["r²SCAN single point with electric field gradients, 2 runs (5 atoms): 24 s (1,600 k-points) and 35 s (3,087 k-points) on 4 vCPUs (AMD EPYC)."]}}